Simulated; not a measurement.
{"material": "rock-salt MgO, as a (111) film at 0% biaxial strain", "wanted": "its permittivity, soft modes and gap, as a capacitor's dielectric", "series": ["rock-salt MgO, as a (hkl) film at 0% biaxial strain: the film's plane changes", "rock-salt MgO, as a (111) film under biaxial strain: the strain changes"], "method": "Plane-wave PAW DFT in VASP 6.6.1 (a patched build, r10), at 0 K and without spin, in a neutral periodic cell, Mg₈O₈. It has a cutoff of 600 eV, mostly the GW potentials, a correction for Pulay stress, and 32 k-points, moved a quarter of a step off Γ. The learned potential PET-MAD searched for distortions from 33 shaken starts, and PBEsol relaxed its lowest minimum. Each functional relaxed the atoms and the lattice itself, and went on downhill wherever a vibration at Γ was unstable, alone or with a strain, whose stiffness was taken from the learned potential. So only distortions with this cell's period were tried. The film is a bulk cell with no surfaces, which can stretch and shear out of its plane. Its strain is counted from the stress-free cell's lattice in the same functional, made cubic at its own volume, and is positive in tension. Force constants are by central differences: along all 45 directions in PBEsol, and along the soft and polar ones (3 in r²SCAN+rVV10 and 3 in the LDA) in the others, with PBEsol's between the rest. Optical permittivities and Born charges are by perturbation theory, which VASP doesn't have for meta-GGAs. So each permittivity that is labelled r²SCAN+rVV10 has that functional's structure and forces, but PBEsol's optical part and Born charges on that structure. For fields of 1 MV/cm, the atoms are relaxed at fixed strain under the field's forces on their zero-field Born charges, with the symmetry that the field leaves. Gaps are on a finer mesh through Γ. A hybrid's is for the r²SCAN+rVV10 structure, as PBEsol's gap there plus the hybrid's change from it on a coarse mesh. The dielectric-dependent hybrid is PBE0 with its share of exact exchange set to 1 over PBEsol's mean optical permittivity there.", "definitions": "Permittivities are relative and at fixed strain, for one domain with classical ions at 0 K, and have no part from moving walls, hopping defects or carriers. a, b and c are the conventional axes of the ideal rock-salt structure, as this cell deforms them. Where it shears them, values along a, b and c are along the three perpendicular directions that lie nearest to them. A mean is a third of the trace. A numerical range is for every force constant being 0.1 eV/Å² stiffer or softer, and a permittivity is given as over a value where a direction that carries a dipole is too flat to resolve. The permittivity between two fields is the change in electric displacement over the change in field, each applied to the relaxed cell. An axis's soft mode is the lowest transverse vibration that gives at least a tenth of the ions' permittivity along it, or else the one that gives most. Where several give about a tenth, a slight change in the forces can change which that is. Even with no strain, a film's plane can split equal vibrations, and so their share. Vibrations within 5 per cm of each other count as one. A negative frequency is an imaginary one. A polar distortion is one that allows a polarisation which the ions on their ideal sites wouldn't, and may be only a dopant's off-centring. Shifts are from the nearest ideal sites, less the anions' mean shift. Their polarisation has no part from the electrons, and includes that of the atoms that move around a dopant or vacancy, which isn't ferroelectricity. Space groups hold within 0.012 Å, and coordinations are Hoppe's effective ones. A cell's framework is the bonds of the cations on Mg's sites, up to 1.3 times each one's mean length. The cell counts as its phase while it keeps most of the ideal framework's bonds, gains few others, and keeps roughly its shape, so it may be tilted, distorted, or rebuilt around a dopant.", "known_errors": ["Against measurements, where the first method is judged by marks that were set beforehand. In these checks alone, a cell with any polar distortion counts as having a 1/ε of 0, since none of the measured crystals is ferroelectric.", "1/ε of rock-salt oxides at room temperature, in r²SCAN+rVV10, PBEsol and the LDA: 4 values are off by a mean 20%, 32% and 29%, or with signs −18%, −32% and −27% (mark 20%). That passes.", "1/ε between undoped oxides or their axes, in r²SCAN+rVV10, PBEsol and the LDA: 20 changes are off by 23%, 24% and 26% of their mean size (mark 50%); the sign is right in 20, 20 and 20 of 20 (mark 80%). That passes. Scored again afterwards, with each polar cell's own permittivity: 20 changes are off by 24%, 26% and 26% of their mean size; the sign is right in 20, 19 and 20 of 20.", "Anatase's soft mode under strain, with no measurement on strained rutile, in r²SCAN+rVV10, PBEsol and the LDA: 3 changes are off by 113%, 121% and 62% of their mean size (mark 50%); the sign is right in 3, 3 and 3 of 3 (mark 100%). That misses.", "The permittivity in a field has no check against measurements for such oxides.", "Undoped oxides' soft modes at room temperature, in r²SCAN+rVV10, PBEsol and the LDA: 11 values are off by a mean 17%, 27% and 15%, or with signs −14%, −27% and −9% (mark 15%). That misses.", "Lattice constants from rutile to RuO₂, IrO₂ and SnO₂, in r²SCAN+rVV10, PBEsol and the LDA: 6 changes are off by 10%, 17% and 16% of their mean size (mark 20%); the sign is right in 6, 6 and 6 of 6 (mark 100%). That passes.", "Undoped oxides' lattice constants at room temperature, in r²SCAN+rVV10, PBEsol and the LDA: 12 values are off by a mean 0.2%, 0.3% and 1.2%, or with signs −0.2%, −0.3% and −1.2% (mark 0.5%). That passes.", "Undoped oxides' optical permittivity, which for the first method is PBEsol's on its structure, in r²SCAN+rVV10, PBEsol and the LDA: 7 values are off by a mean 15%, 16% and 15%, or with signs 15%, 16% and 15% (mark 10%). That misses.", "Undoped oxides' gaps, mostly optical ones, in HSE06, the dielectric-dependent hybrid, r²SCAN+rVV10, PBEsol and the LDA: 18 values are off by a mean 8%, 6%, 29%, 42% and 40%, or with signs −2.6%, 3.0%, −29%, −42% and −40% (mark 10%); 11 changes are off by 38%, 20%, 38%, 48% and 43% of their mean size (mark 50%); the sign is right in 10, 11, 10, 9 and 10 of 11 (mark 80%). That passes.", "Measured films of about Mg₁₃Be₃O₁₆ have a permittivity of 18 (Lee and others), nearly twice MgO's, which this method misses: r²SCAN+rVV10 gives about 9.6, against MgO's 9.5.", "A finer k-mesh moved a soft mode's force constant by up to 0.1 eV/Å² in rutile, anatase and SrTiO₃, which is about 3% of a permittivity of 100, and 30% of one of 1,000. Equivalent axes can differ by as much. Four cases were repeated whole on finer meshes, which moved their gaps by under 1%.", "In the first 63 repeats in Quantum ESPRESSO, with other potentials, PBEsol's 1/ε differed by a median 3%. Soft crystals differed more: KTaO₃'s permittivity was about 330 here and 2,500 there, and BaO's 109 and 75.", "The learned potential slightly favours polar forms. Of the first 135 cells that were searched again from another seed, two ended lower, by 1 and 4 meV per formula unit. "], "static_permittivity_normal_to_the_film": {"r²SCAN+rVV10": 9.45, "PBEsol": 10.1, "LDA": 9.42}, "static_permittivity_along_a_b_c": {"r²SCAN+rVV10": [9.46, 9.46, 9.46], "PBEsol": [10.1, 10.1, 10.1], "LDA": [9.42, 9.42, 9.42]}, "mean_static_permittivity": {"r²SCAN+rVV10": 9.46, "PBEsol": 10.1, "LDA": 9.42}, "optical_permittivity_along_a_b_c": {"PBEsol on the r²SCAN+rVV10 structure": [3.15, 3.15, 3.15], "PBEsol": [3.17, 3.17, 3.17], "LDA": [3.11, 3.11, 3.11]}, "normal to the film": {"static_permittivity's_numerical_range": {"r²SCAN+rVV10": [9.4, 9.5], "PBEsol": [10.0, 10.2], "LDA": [9.37, 9.47]}, "permittivity_between_fields_of_±1_MV_per_cm": {"r²SCAN+rVV10": 9.49, "PBEsol": 10.1, "LDA": 9.42}, "polarisation_gained_in_each_field_uC_per_cm2": {"r²SCAN+rVV10": [0.75, 0.75], "PBEsol": [0.81, 0.81], "LDA": [0.75, 0.75]}, "energy_stored_in_each_field_J_per_cm3": {"r²SCAN+rVV10": [0.38, 0.38], "PBEsol": [0.4, 0.4], "LDA": [0.37, 0.37]}}, "soft_mode_along_a_b_c_per_cm": {"r²SCAN+rVV10": [412, 412, 412], "PBEsol": [391, 391, 391], "LDA": [414, 414, 414]}, "its_share_of_the_ions'_permittivity": {"r²SCAN+rVV10": [1.0, 1.0, 1.0], "PBEsol": [1.0, 1.0, 1.0], "LDA": [1.0, 1.0, 1.0]}, "the_cell's_lowest_and_highest_optical_vibration_per_cm": {"PBEsol": [273, 560]}, "gap_eV": {"r²SCAN+rVV10": 5.75, "PBEsol": 4.65, "LDA": 5.05, "HSE06": 6.66, "dielectric-dependent hybrid": 8.11}, "dielectric-dependent_hybrid's_share_of_exact_exchange": 0.317, "space_group": {"r²SCAN+rVV10": "Fm-3m", "PBEsol": "Fm-3m", "LDA": "Fm-3m"}, "a_b_c_A": {"r²SCAN+rVV10": [4.187, 4.187, 4.187], "PBEsol": [4.211, 4.211, 4.211], "LDA": [4.162, 4.162, 4.162]}, "angles_deg": {"r²SCAN+rVV10": [90.0, 90.0, 90.0], "PBEsol": [90.0, 90.0, 90.0], "LDA": [90.0, 90.0, 90.0]}, "volume_per_formula_unit_A3": {"r²SCAN+rVV10": 18.35, "PBEsol": 18.66, "LDA": 18.02}, "mean_polar_shift_of_Mg_along_a_b_c_A": {"r²SCAN+rVV10": [0.0, 0.0, 0.0], "PBEsol": [0.0, 0.0, 0.0], "LDA": [0.0, 0.0, 0.0]}, "as_a_film": {"normal_along_a_b_c": [0.58, 0.58, 0.58], "mean_stress_in_the_plane_GPa": {"r²SCAN+rVV10": 0.0, "PBEsol": 0.0, "LDA": 0.0}, "energy_over_the_stress-free_cell_meV_per_formula_unit": {"r²SCAN+rVV10": 0.2, "PBEsol": 0.0, "LDA": 0.0}}, "what_explains_them_in_r²SCAN+rVV10": {"by_element": {"Mg": {"mean_bond_A": 2.093, "shortest_bond_A": 2.093, "coordination": 6.0, "largest_shift_A": 0.0, "mean_PBEsol_born_charge_along_a_b_c_e": [1.96, 1.96, 1.96]}, "O": {"largest_shift_A": 0.0, "mean_PBEsol_born_charge_along_a_b_c_e": [-1.96, -1.96, -1.96]}}, "framework's_bonds": {"ideal": 48, "lost": 0, "new": 0}, "valence_edge": {"over_the_mean_potential_at_the_oxygen_cores_eV": 121.31, "elements'_shares": {"O": 0.98}}, "conduction_edge": {"over_the_mean_potential_at_the_oxygen_cores_eV": 127.06, "elements'_shares": {"O": 0.51, "Mg": 0.49}}}, "changes": {"from": "rock-salt MgO, stress-free", "1000 over the mean static permittivity": {"r²SCAN+rVV10": 0.1, "PBEsol": -0.1, "LDA": -0.1, "methods_agree_on_the_sign": "too close to tell"}, "the gap, in eV": {"r²SCAN+rVV10": 0.0, "PBEsol": 0.0, "LDA": 0.01, "HSE06": 0.0, "dielectric-dependent hybrid": 0.0, "methods_agree_on_the_sign": "too close to tell"}}, "wholly_in_r²SCAN+rVV10": {"method": "The same structure and force constants, with r²SCAN+rVV10's own optical permittivity and Born charges, from finite fields on a k-mesh of their own. In tests in PBEsol, such meshes made the optical permittivity 2 to 3% too low.", "static_permittivity_along_a_b_c": [9.2, 9.2, 9.2], "optical_permittivity_along_a_b_c": [2.91, 2.91, 2.91]}, "r²SCAN+rVV10_structure": {"cell_A": [[4.187, 4.187, 0.0], [4.187, 0.0, 4.187], [4.187, 0.0, -4.187]], "fractional_positions": {"Mg": "0.0000 0.0000 0.5000; 0.0000 0.0000 0.0000; 0.0000 0.5000 0.0000; 0.5000 0.0000 0.0000; 0.5000 0.0000 0.5000; 0.0000 0.5000 0.5000; 0.5000 0.5000 0.0000; 0.5000 0.5000 0.5000", "O": "0.0000 0.2500 0.2500; 0.5000 0.2500 0.7500; 0.0000 0.2500 0.7500; 0.5000 0.7500 0.2500; 0.0000 0.7500 0.7500; 0.5000 0.2500 0.2500; 0.0000 0.7500 0.2500; 0.5000 0.7500 0.7500"}}, "run_times": ["a search with the learned potential PET-MAD, 2 runs (16 atoms): 26 to 33 s each on 16 vCPUs (AMD EPYC).", "PBEsol relaxation in VASP, 4 runs (16 atoms): 27 to 54 s each on 16 vCPUs (AMD EPYC, Intel Xeon).", "PBEsol forces on displaced atoms in VASP, 2 runs (16 atoms): 86 to 159 s each on 16 vCPUs (AMD EPYC).", "r²SCAN+rVV10 relaxation in VASP, 2 runs (16 atoms): 336 to 439 s each on 16 vCPUs (AMD EPYC).", "PBEsol permittivity and Born charges by perturbation theory in VASP, 3 runs (16 atoms): 111 to 176 s each on 16 vCPUs (AMD EPYC, Intel Xeon).", "r²SCAN+rVV10 forces on displaced atoms in VASP, 3 runs (16 atoms): 207 to 383 s each on 16 vCPUs (AMD EPYC).", "r²SCAN+rVV10 relaxation under constant forces in VASP (16 atoms): 335 s on 16 vCPUs (AMD EPYC).", "r²SCAN+rVV10 levels on a fine mesh in VASP (16 atoms): 87 s on 16 vCPUs (AMD EPYC).", "PBEsol relaxation under constant forces in VASP (16 atoms): 57 s on 16 vCPUs (AMD EPYC).", "PBEsol levels on a fine mesh in VASP, 3 runs (16 atoms): 38 to 66 s each on 16 vCPUs (AMD EPYC, Intel Xeon).", "LDA relaxation in VASP, 2 runs (16 atoms): 36 to 54 s each on 16 vCPUs (Intel Xeon).", "LDA forces on displaced atoms in VASP, 2 runs (16 atoms): 42 to 212 s each on 16 vCPUs (AMD EPYC).", "LDA permittivity and Born charges by perturbation theory in VASP (16 atoms): 134 s on 16 vCPUs (AMD EPYC).", "LDA relaxation under constant forces in VASP (16 atoms): 46 s on 16 vCPUs (AMD EPYC).", "LDA levels on a fine mesh in VASP (16 atoms): 39 s on 16 vCPUs (Intel Xeon).", "HSE06 single point in VASP, 2 runs (16 atoms): 127 to 140 s each on 32 vCPUs (AMD EPYC).", "dielectric-dependent hybrid single point in VASP (16 atoms): 129 s on 32 vCPUs (AMD EPYC).", "r²SCAN+rVV10 permittivity and Born charges in finite fields in VASP (16 atoms): 263 s on 32 vCPUs (AMD EPYC)."]}